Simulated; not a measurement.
{"formula": "VF4", "space_group": "P2_1/c", "property": "a calculation that gave no result", "of": {"calculation": "a core-hole calculation", "settings": {"element": "V", "functional": "hse06"}}, "method": {"name": "a core-hole calculation in HSE06, for the crystal as relaxed in r²SCAN+U+rVV10 (U = 1 eV on V)", "program": "dft"}, "notes": ["The remaining notes are on the crystal's structure and ground state.", "In our tests on five chlorides and bromides, the gap in r²SCAN with a U was up to 1.5 eV too narrow. We have tested no fluoride, whose gap may be several eV too narrow.", "r²SCAN+U+rVV10 can choose the wrong magnetic order, or give one to a crystal that really has none.", "A U can give moments to a compound with one d electron that really has none, as it does the metal SrVO₃, and VO₂, whose ions really pair."], "structure": {"cell": {"a": 5.201, "b": 4.931, "c": 5.333, "beta": 118.1}, "sites": [["V", "2a", 0, 0, 0], ["F", "4e", 0.1055, 0.1879, 0.3516], ["F", "4e", 0.3507, 0.625, 0.6357]], "relaxed_in": "r²SCAN+U+rVV10 (U = 1 eV on V)", "starting_structure": "a measured one from the Crystallography Open Database"}, "ground_state": {"method": "r²SCAN+U+rVV10", "program": "dft", "energy_above_hull_meV_per_atom": 0, "magnetic_order": "antiferromagnetic"}, "notes_on_the_results": {"notes": ["It was stopped before it finished.", "The remaining notes are on the crystal's structure and ground state.", "Its volume ends 6% smaller than in the measured structure from which it began. The calculation leaves out thermal and zero-point expansion."]}, "run_times": {"this_calculation": ["HSE06 single point (10 atoms, 36 k-points, spin-polarised): 80 s on 16 vCPUs (AMD EPYC).", "PBEsol+U DFPT permittivity and Born charges with their ground state (10 atoms, 144 k-points, further k-points of its own for the field's response, spin-polarised): 21 s on 16 vCPUs (AMD EPYC).", "pydefect, image-charge correction: 2 s on 4 vCPUs (AMD EPYC).", "HSE06 ΔSCF core-level binding energy from a ground state and a core-hole run, unfinished (60 atoms, 6 k-points, spin-polarised): 6.0 h on 16 vCPUs (AMD EPYC).", "Together these used 96 vCPU-hours."]}}